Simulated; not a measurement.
{"formula": "TiTa3N4", "space_group": "Pm-3m", "property": "a calculation that gave no result", "of": {"calculation": "a core-hole calculation", "settings": {"element": "Ti", "functional": "hse06"}}, "method": {"name": "a core-hole calculation in HSE06, for the crystal as relaxed in r²SCAN", "program": "dft"}, "structure": {"cell": {"a": 4.361}, "sites": [["Ti", "1a", 0, 0, 0], ["Ta", "3c", 0, 0.5, 0.5], ["N", "1b", 0.5, 0.5, 0.5], ["N", "3d", 0.5, 0, 0]], "relaxed_in": "r²SCAN", "starting_structure": "an ordered model of a disordered alloy, made by putting other elements into a structure from the Materials Project or the Crystallography Open Database and relaxing it with the learned potential PET-OMat"}, "ground_state": {"method": "r²SCAN", "program": "dft", "energy_above_hull_meV_per_atom": 265, "magnetic_order": "none"}, "notes_on_the_results": {"notes": ["The DFT code gave no binding energy, since with the hole the supercell's moments or occupations changed by more than it allows for a hole."]}, "run_times": {"this_calculation": ["HSE06 single point (8 atoms, 256 k-points): 20 s on 16 vCPUs (AMD EPYC).", "HSE06 ΔSCF core-level binding energy from a ground state and a spin-polarised core-hole run, with its final state rejected (64 atoms, 32 k-points): 4.5 h on 16 vCPUs (AMD EPYC).", "Together these used 73 vCPU-hours."]}}